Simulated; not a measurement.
{"formula": "Fe8RuS8", "space_group": "Fm-3m", "property": "magnetic moments under pressure", "method": {"name": "r²SCAN, from cells of slightly less and more volume with the shape and atoms relaxed, at 0 K", "program": "dft", "known_error": "In our tests of r²SCAN on three strongly magnetic metals, the net moment's fall with pressure was within 12% of the measured one in two of them, but three times too small in YFe₂, and in 29 crystals whose d ln m/d ln V was 1 or more, another meta-GGA found no magnetic order in half, and typically differed by a factor of two in the rest."}, "notes": ["The remaining notes are on the crystal's structure and ground state.", "r²SCAN can give a metal moments that are too large, or that the real one lacks, and can choose the wrong order."], "caution": "The crystal's structure or ground state is in some doubt; see the notes after the results.", "values": {"log_moment_slope_with_log_volume": 0.68, "hydrostatic_bulk_modulus_GPa": 86.4}, "structure": {"cell": {"a": 10.339}, "sites": [["Fe", "32f", 0.3759, 0.3759, 0.3759], ["Ru", "4a", 0, 0, 0], ["S", "8c", 0.25, 0.25, 0.25], ["S", "24e", 0.2347, 0, 0]], "relaxed_in": "r²SCAN", "starting_structure": "a guess, made by putting other elements into another crystal's structure, and relaxing or resizing it with learned potentials"}, "ground_state": {"method": "r²SCAN", "program": "dft", "energy_above_hull_meV_per_atom": 31, "magnetic_order": "antiferromagnetic"}, "notes_on_the_results": {"notes": ["With 2% less and more volume (steps of 0.02 in ln V), and the shape and atoms relaxed, in the same magnetic order, the pressure changes by +1.79 and −1.66 GPa, which is a bulk modulus of 86.4 GPa.", "The integral of the spin density's size, which is 1.54 μB per atom, changes by −1.44% when squeezed and by +1.28% when stretched, so d ln m/d ln V is 0.68.", "The remaining notes are on the crystal's structure and ground state.", "In its magnetic order, a distortion strains the crystal by up to 2.8% and shifts atoms by up to 0.09 Å, which is averaged out in the structure that is given."]}, "run_times": {"this_property": ["r²SCAN relaxation in a fixed cell, 6 runs (34 atoms, 192 k-points, spin-polarised): from 2.2 min (4 steps) to 6.9 min (5 steps) on 16 vCPUs (Intel Xeon), summing to 24 min."]}}